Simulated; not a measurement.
{"formula": "Sc2RuGa", "space_group": "P4/mmm", "property": "optical response and colour of a metal", "method": {"name": "r²SCAN", "program": "dft", "known_error": "In our tests on 21 metals, its reflectance near 633 nm missed the measured one by 4 percentage points in the median, but by 19 to 28 in copper, TiN and AuAl₂, and in an earlier test by 38 in VN."}, "notes": ["The spectrum is that of independent particles, without local fields or spin–orbit coupling. The free electrons' damping isn't calculated, but taken as 0.1 eV. The transitions between bands are smeared by 0.1 eV, and their lifetimes, which would smooth peaks and dips, are left out.", "A reflectance is a flat surface's at normal incidence, and the colour is that of its mirror reflection in daylight. They and ε are means over polarisations. The film is free-standing and has that mean ε, and the sunlight is AM1.5G. The sphere is far smaller than the wavelength, and a value for a range is a mean over photon energy.", "The lowest plasmon is taken as the first energy at which ε₁ rises through zero with an ε₂ under 2, or under 5 if that zero is sharp. The strongest peak of energy loss can lie far higher. Over 8 eV ε₁ often grazes zero, so the plasmon can be many eV wide, and another zero could have counted. Its energy hasn't been tested against measurement."], "values": {"unscreened_plasma_energy_of_free_electrons_eV": 4.82, "least_unscreened_plasma_energy_over_polarisations_eV": 4.48, "polarisation_of_plasmon_and_onset": "along c", "lowest_plasmon_eV": 13.73, "interband_onset_eV": null, "reflectance_percent": {"450 nm": 49, "550 nm": 50, "633 nm": 55, "650 nm": 56}, "permittivity_at_633_nm": {"ε1": 1.2, "ε2": 23}, "interband_ε2": {"0.5 eV": 34, "0.75 eV": 11, "1 eV": 15, "1.25 eV": 15, "1.5 eV": 19, "2 eV": 22, "3 eV": 15, "5 eV": 11}, "colour_CIELAB": {"L*": 77, "a*": 2, "b*": 3, "C*": 3}, "sunlight_absorbed_by_an_opaque_piece_percent": 46, "daylight_through_a_10_nm_film_percent": 23, "width_of_hyperbolic_range_eV": 0.0, "absorption_of_a_small_sphere_in_water_um2_per_um3": {"400 to 700 nm": 13, "700 to 1350 nm": 5.4}, "mean_interband_ε2_from_800_to_2500_nm": 16}, "structure": {"cell": {"a": 3.289, "c": 6.481}, "sites": [["Sc", "2g", 0, 0, 0.2328], ["Ru", "1c", 0.5, 0.5, 0], ["Ga", "1d", 0.5, 0.5, 0.5]], "relaxed_in": "r²SCAN", "starting_structure": "a calculated one from the Open Quantum Materials Database"}, "ground_state": {"method": "r²SCAN", "program": "dft", "energy_above_hull_meV_per_atom": 0, "magnetic_order": "none"}, "notes_on_the_results": {"notes": ["The free electrons' plasma energy is 4.82 eV (4.5 across c and 5.4 along c). The plasmon is given for light polarised along c, where the crystal conducts best. That polarisation's ε₁ first rises through zero at 1.15 eV, but with an ε₂ of 6.1 that is too damped to count as a plasmon. The lowest zero that is sharp, or has little loss, is the plasmon at 13.73 eV.", "Up to 8 eV, the mean ε₂ of the transitions between bands has local peaks of 35 at 0.4 eV, 30 at 1.8 eV and 18 at 4.1 eV. For light polarised along c, the ε₂ of the transitions between bands is already over 1 at 0.3 eV, the lowest energy that is looked at, so no onset is given. A clear window, in which it stays under 1 just above the plasmon, is looked for only where the plasmon lies under 5 eV.", "At 633 nm, by axis, ε is 2.4 + 24i across c and −1.4 + 22i along c.", "Between 0.5 and 5 eV, a small sphere of it in water absorbs with its most prominent peak at 1.10 eV, where its cross-section for each volume is 9.3 μm² per μm³ and ε is −3.3 + 6.0i for the polarisation that absorbs most. By 5 eV that cross-section has risen further, to 47. The sphere's plasmon needs ε₁ near −3.5 and a small ε₂.", "From 0.86 eV to 1.15 eV, ε₁ is negative for one polarisation and positive for another, and that is the widest of several such stretches. But to count as hyperbolic it has to be larger in size than ε₂ in both, and no such range is 0.05 eV wide. Within that stretch it comes nearest at 0.96 eV, where ε is 6.7 + 22i across c and −14 + 6.7i along c."]}, "run_times": {"this_property": ["r²SCAN single point with independent-particle optics (4 atoms, 968 k-points, 37 empty bands): 7.8 min on 4 vCPUs (AMD EPYC)."]}}